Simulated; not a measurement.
{"formula": "BaPdSi3", "space_group": "I4mm", "property": "surface energy and work function", "of": {"face": "(1 0 0)", "termination": "BaPdSi3, with BaPdSi3 at 2.20 Å beneath it as cut"}, "method": {"name": "r²SCAN on a slab", "program": "dft", "known_error": "In our r²SCAN tests, work functions were 0.2 eV too low on average and up to 0.7 (37 faces of 16 crystals), and five elements' mean surface energies within 21% of measurement; compounds' are untested."}, "notes": ["The surface stress is rough: in our test on one face of a metal, it went from 0.8 to 1.9 N/m with the mesh and the thickness.", "The cut breaks 17.7 Ba–Si (3.33 to 3.42 Å), 8.8 Ba–Pd (3.46 Å), 4.4 Pd–Si (2.47 Å) and 4.4 Si–Si (2.58 Å) bonds per nm², for the two new faces together.", "The slab is bare and stoichiometric. A learned potential (PET-OMat) chose its cut and starting positions, from which r²SCAN relaxed it. A reconstruction may have been missed, and no other thickness was tried."], "values": {"surface_energy_J_per_m2": 0.78, "work_function_eV": 3.46, "tensile_surface_stress_averaged_over_directions_N_per_m": 1.5, "outer_atoms_move_out_from_slab_middle_A": {"Ba": 0.18, "Si": {"least": -0.27, "greatest": 0.01}, "Pd": -0.21}}, "structure": {"cell": {"a": 4.408, "c": 10.272}, "sites": [["Ba", "2a", 0, 0, 0], ["Pd", "2a", 0, 0, 0.3532], ["Si", "2a", 0, 0, 0.6144], ["Si", "4b", 0, 0.5, 0.2455]], "relaxed_in": "r²SCAN", "starting_structure": "a calculated one from the Materials Project", "slab": {"atoms": 30, "thickness_A": 13.2, "surface_cell": {"a": 4.41, "b": 10.27, "gamma": 90.0}}}, "ground_state": {"method": "r²SCAN", "program": "dft", "energy_above_hull_meV_per_atom": 28, "magnetic_order": "none"}, "run_times": {"this_property": ["The learned potential PET-OMat, first guess at the structure, which DFT may not use (5 atoms): 9 s on 4 vCPUs (AMD EPYC).", "The learned potential PET-OMat, screening and relaxations of candidate slabs, 4 runs (at most 112 atoms): from 20 s (1 face) to 1.9 min (12 faces) on 16 vCPUs (Intel Xeon), summing to 3.3 min.", "r²SCAN relaxation in a fixed cell, 5 runs (cell with vacuum): from 15 s (15 atoms, 81 k-points, 4 steps) to 86 s (40 atoms, 30 k-points, 5 steps) on 16 vCPUs (AMD EPYC), summing to 3.9 min.", "r²SCAN single point, 6 runs: from 30 s (10 atoms, 1,053 k-points) to 80 s (40 atoms, 63 k-points, cell with vacuum) on 16 vCPUs (AMD EPYC), summing to 4.5 min.", "r²SCAN single point, 4 runs: from 19 s (5 atoms, 13×13×13 k-mesh) to 80 s (5 atoms, 2,704 k-points) on 4 vCPUs (AMD EPYC), summing to 3.6 min.", "Together these used 3.4 vCPU-hours.", "These runs were for 5 cuts of its faces together."]}}